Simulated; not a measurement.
{"formula": "Ba3Au2Sn4", "space_group": "C2/m", "property": "Mössbauer parameters", "of": {"nucleus": "197Au"}, "method": {"name": "r²SCAN", "program": "dft", "known_error": "Those of linear gold(I) were 11 to 38% too small, and those of square-planar gold(III) up to 1.9 mm/s off, most of all where the measured one is near zero."}, "notes": ["Spin–orbit coupling is left out, which can move the gradients at and beside Au and Sn. In our tests it moved some heavy elements' by next to nothing, and Bi's in Bi₂Se₃ by over half.", "The line was fitted to shifts from −1.47 to +2.45 mm/s, so one outside that range may be further off."], "caution": "The crystal's structure or ground state is in some doubt; see the notes after the results.", "values": {"sites": {"Au": {"isomer_shift_mm_per_s": null, "quadrupole_splitting_mm_per_s": 2.91, "Vzz_1e21_V_per_m2": 27.3, "asymmetry": 0.12, "Vzz_axis": "at 89° to its shortest bond (to Sn)"}}}, "structure": {"cell": {"a": 13.093, "b": 4.778, "c": 9.697, "beta": 98.08}, "sites": [["Ba", "2a", 0, 0, 0], ["Ba", "4i", 0.3343, 0, 0.3383], ["Au", "4i", 0.3949, 0, 0.7194], ["Sn", "4i", 0.0562, 0, 0.3833], ["Sn", "4i", 0.2762, 0, 0.928]], "relaxed_in": "r²SCAN", "starting_structure": "a calculated one from the Alexandria database"}, "ground_state": {"method": "r²SCAN", "program": "dft", "energy_above_hull_meV_per_atom": 4, "magnetic_order": "none"}, "notes_on_the_results": {"notes": ["The parameters are for atoms at rest. Velocities are for the γ ray of 77.3 keV. The splitting has the sign of eQVzz, for the ground level's tabulated quadrupole moment Q of +547 mb (Stone, IAEA, INDC(NDS)-0833, 2021).", "At Au the isomer shift comes out as +3.68 mm/s.", "By Löwdin's projections in the DFT code, Au's d orbitals hold 9.67 electrons, and dxy + dx²−y² − (dxz + dyz)/2 − dz² is −0.06, with z along the axis of Vzz. These counts move charge from anions to cations, so they compare only between sites with like neighbours, and to about 0.03 electron. A positive imbalance makes Vzz more positive, but uneven p orbitals, which aren't counted, often outweigh it.", "The isomer shift is against a source in Pt, from the density at the nucleus by a straight line that is fitted to the measured shifts of 12 sites. It misses those by nearly a fifth of their range, so the shift isn't given as a value.", "The remaining notes are on the crystal's structure and ground state.", "The crystal's relaxation moved far from the starting structure."]}, "run_times": {"this_property": ["r²SCAN single point with electric field gradients (9 atoms, 1,512 k-points): 81 s on 16 vCPUs (Intel Xeon).", "r²SCAN single point with electric field gradients on a coarser k-mesh as a check (9 atoms, 750 k-points): 78 s on 4 vCPUs (Intel Xeon).", "r²SCAN single point (9 atoms, 375 k-points): 21 s on 16 vCPUs (AMD EPYC).", "Together these used 32 vCPU-minutes."]}}